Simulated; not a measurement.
{"series": "A film of polar (Pca2₁) HfO₂, at the polar bulk's lattice, between W-ended WN(0001) electrodes", "what_changes": "the film's orientation", "about": "These values are gathered from the members' own records, and the series may have further members that aren't given here. A pair of members is compared in the methods that have both. The methods disagree on it if two put it in opposite orders, each by more than any stated margin, and it's otherwise too close to tell if one is within that margin. Signs are counted likewise. A percentage is null where the mean size is within the margin. Agreement between methods doesn't show that they're right.", "quantities": [{"quantity": "the electron barrier at the top electrode, with the polarisation pointing towards it, with HSE06's band edges, in eV", "methods_and_checks": ["Each is a shorted, periodic stack at 0 K, relaxed in r²SCAN+rVV10 in VASP from one domain, with interfaces that the learned potential PET-MAD proposed. The other methods are single points on that structure. The electrodes are strained onto the film, by amounts and in cells that can differ between members. An alloy is one ordered arrangement. A stack with an electrode of pure Fe, Co or Ni has collinear spin, and any other has no spin, even if it's magnetic. A barrier is the distance from the Fermi level to the film's band edge, extrapolated to its outermost cations along the straight line of the electrostatic potential at its middle's atoms, whose slope is the field. In a polar (001) fluorite that line is fitted with a tail from each face, which falls to 31% a plane, so its field is the one that the middle would have without the faces' distortions. The values with HSE06's edges are r²SCAN+rVV10's, moved by HSE06's shift of the edge in the film's bulk, so for one bulk their changes are r²SCAN+rVV10's own. These ideal interfaces miss our marks against measured ones, which are rough, oxidised and full of defects. Our 52 barriers with HSE06's edges are a mean of 0.6 eV (28%) off, counting three that we couldn't calculate as wholly wrong, and their changes between electrodes 0.47 eV (94%), with 71% of signs right. In GaN the Fermi level always came out too near the valence band, by up to 1.2 eV. In our own tests, HSE06 in the whole stack differed from its edges alone by a mean of 0.15 eV, and by up to 0.7 (25%). An electrode twice as thick moved two stacks' barriers by up to 0.07 eV (3%), and Quantum ESPRESSO matched VASP's PBEsol barriers to a mean of 0.01 eV (under 1%). Faces of nearly the same energy can have very different barriers, and the search can miss a lower one. Between HfO₂, Hf₀.₅Zr₀.₅O₂ and ZrO₂ on one electrode, beyond the usual shift between those films, 30% of the barriers differed by over 0.25 eV (14% of their mean), and the worst by 2.5 eV, which can reverse the change on switching. So such a difference may come from the face that was found, and not from the film or electrode."], "members": [{"member": "(001), 8 cation planes thick", "note": "Its cell has 79 Å², with an electrode strained by up to 7%.", "HSE06's edges on r²SCAN+rVV10's line-up": 2.54}, {"member": "(111), 6 cation planes thick", "note": "Its cell has 45 Å², with an electrode strained by up to 5%.", "HSE06's edges on r²SCAN+rVV10's line-up": 2.77}]}, {"quantity": "the electron barrier at the top electrode, with the polarisation pointing towards it, in eV", "methods_and_checks": ["Each is a shorted, periodic stack at 0 K, relaxed in r²SCAN+rVV10 in VASP from one domain, with interfaces that the learned potential PET-MAD proposed. The other methods are single points on that structure. The electrodes are strained onto the film, by amounts and in cells that can differ between members. An alloy is one ordered arrangement. A stack with an electrode of pure Fe, Co or Ni has collinear spin, and any other has no spin, even if it's magnetic. A barrier is the distance from the Fermi level to the film's band edge, extrapolated to its outermost cations along the straight line of the electrostatic potential at its middle's atoms, whose slope is the field. In a polar (001) fluorite that line is fitted with a tail from each face, which falls to 31% a plane, so its field is the one that the middle would have without the faces' distortions. These ideal interfaces miss our marks against measured ones, which are rough, oxidised and full of defects. Our 52 barriers with HSE06's edges are a mean of 0.6 eV (28%) off, counting three that we couldn't calculate as wholly wrong, and their changes between electrodes 0.47 eV (94%), with 71% of signs right. In GaN the Fermi level always came out too near the valence band, by up to 1.2 eV. In our own tests, HSE06 in the whole stack differed from its edges alone by a mean of 0.15 eV, and by up to 0.7 (25%). An electrode twice as thick moved two stacks' barriers by up to 0.07 eV (3%), and Quantum ESPRESSO matched VASP's PBEsol barriers to a mean of 0.01 eV (under 1%). Faces of nearly the same energy can have very different barriers, and the search can miss a lower one. Between HfO₂, Hf₀.₅Zr₀.₅O₂ and ZrO₂ on one electrode, beyond the usual shift between those films, 30% of the barriers differed by over 0.25 eV (14% of their mean), and the worst by 2.5 eV, which can reverse the change on switching. So such a difference may come from the face that was found, and not from the film or electrode."], "members": [{"member": "(001), 8 cation planes thick", "note": "Its cell has 79 Å², with an electrode strained by up to 7%.", "r²SCAN+rVV10": 2.11, "PBEsol": 1.84, "LDA": 1.77, "RPBE": 1.97, "TASK": 2.62}, {"member": "(111), 6 cation planes thick", "note": "Its cell has 45 Å², with an electrode strained by up to 5%.", "r²SCAN+rVV10": 2.34, "PBEsol": 2.04, "LDA": 1.96, "RPBE": 2.19, "TASK": 2.86}], "agreement": {"margin": 0.05, "all methods": {"on_each_member's_sign": {"agree": 2, "disagree": 0}, "on_each_pair's_order": {"agree": 1, "disagree": 0}}, "PBEsol against r²SCAN+rVV10": {"on_each_member's_sign": {"agree": 2, "disagree": 0}, "on_each_pair's_order": {"agree": 1, "disagree": 0}, "mean_difference": -0.285, "mean_absolute_difference_as_percent_of_the_mean_size": 12.8, "mean_absolute_difference_in_changes_between_members_as_percent_of_their_mean_size": 13.0}, "LDA against r²SCAN+rVV10": {"on_each_member's_sign": {"agree": 2, "disagree": 0}, "on_each_pair's_order": {"agree": 1, "disagree": 0}, "mean_difference": -0.36, "mean_absolute_difference_as_percent_of_the_mean_size": 16.2, "mean_absolute_difference_in_changes_between_members_as_percent_of_their_mean_size": 17.4}, "RPBE against r²SCAN+rVV10": {"on_each_member's_sign": {"agree": 2, "disagree": 0}, "on_each_pair's_order": {"agree": 1, "disagree": 0}, "mean_difference": -0.145, "mean_absolute_difference_as_percent_of_the_mean_size": 6.5, "mean_absolute_difference_in_changes_between_members_as_percent_of_their_mean_size": 4.3}, "TASK against r²SCAN+rVV10": {"on_each_member's_sign": {"agree": 2, "disagree": 0}, "on_each_pair's_order": {"agree": 1, "disagree": 0}, "mean_difference": 0.515, "mean_absolute_difference_as_percent_of_the_mean_size": 23.1, "mean_absolute_difference_in_changes_between_members_as_percent_of_their_mean_size": 4.3}}}, {"quantity": "the electron barrier at the top electrode, with the polarisation pointing away from it, with HSE06's band edges, in eV", "methods_and_checks": ["Each is a shorted, periodic stack at 0 K, relaxed in r²SCAN+rVV10 in VASP from one domain, with interfaces that the learned potential PET-MAD proposed. The other methods are single points on that structure. The electrodes are strained onto the film, by amounts and in cells that can differ between members. An alloy is one ordered arrangement. A stack with an electrode of pure Fe, Co or Ni has collinear spin, and any other has no spin, even if it's magnetic. A barrier is the distance from the Fermi level to the film's band edge, extrapolated to its outermost cations along the straight line of the electrostatic potential at its middle's atoms, whose slope is the field. In a polar (001) fluorite that line is fitted with a tail from each face, which falls to 31% a plane, so its field is the one that the middle would have without the faces' distortions. The values with HSE06's edges are r²SCAN+rVV10's, moved by HSE06's shift of the edge in the film's bulk, so for one bulk their changes are r²SCAN+rVV10's own. These ideal interfaces miss our marks against measured ones, which are rough, oxidised and full of defects. Our 52 barriers with HSE06's edges are a mean of 0.6 eV (28%) off, counting three that we couldn't calculate as wholly wrong, and their changes between electrodes 0.47 eV (94%), with 71% of signs right. In GaN the Fermi level always came out too near the valence band, by up to 1.2 eV. In our own tests, HSE06 in the whole stack differed from its edges alone by a mean of 0.15 eV, and by up to 0.7 (25%). An electrode twice as thick moved two stacks' barriers by up to 0.07 eV (3%), and Quantum ESPRESSO matched VASP's PBEsol barriers to a mean of 0.01 eV (under 1%). Faces of nearly the same energy can have very different barriers, and the search can miss a lower one. Between HfO₂, Hf₀.₅Zr₀.₅O₂ and ZrO₂ on one electrode, beyond the usual shift between those films, 30% of the barriers differed by over 0.25 eV (14% of their mean), and the worst by 2.5 eV, which can reverse the change on switching. So such a difference may come from the face that was found, and not from the film or electrode."], "members": [{"member": "(001), 8 cation planes thick", "note": "Its cell has 79 Å², with an electrode strained by up to 7%.", "HSE06's edges on r²SCAN+rVV10's line-up": 2.03}, {"member": "(111), 6 cation planes thick", "note": "Its cell has 45 Å², with an electrode strained by up to 5%.", "HSE06's edges on r²SCAN+rVV10's line-up": 2.05}]}, {"quantity": "the electron barrier at the top electrode, with the polarisation pointing away from it, in eV", "methods_and_checks": ["Each is a shorted, periodic stack at 0 K, relaxed in r²SCAN+rVV10 in VASP from one domain, with interfaces that the learned potential PET-MAD proposed. The other methods are single points on that structure. The electrodes are strained onto the film, by amounts and in cells that can differ between members. An alloy is one ordered arrangement. A stack with an electrode of pure Fe, Co or Ni has collinear spin, and any other has no spin, even if it's magnetic. A barrier is the distance from the Fermi level to the film's band edge, extrapolated to its outermost cations along the straight line of the electrostatic potential at its middle's atoms, whose slope is the field. In a polar (001) fluorite that line is fitted with a tail from each face, which falls to 31% a plane, so its field is the one that the middle would have without the faces' distortions. These ideal interfaces miss our marks against measured ones, which are rough, oxidised and full of defects. Our 52 barriers with HSE06's edges are a mean of 0.6 eV (28%) off, counting three that we couldn't calculate as wholly wrong, and their changes between electrodes 0.47 eV (94%), with 71% of signs right. In GaN the Fermi level always came out too near the valence band, by up to 1.2 eV. In our own tests, HSE06 in the whole stack differed from its edges alone by a mean of 0.15 eV, and by up to 0.7 (25%). An electrode twice as thick moved two stacks' barriers by up to 0.07 eV (3%), and Quantum ESPRESSO matched VASP's PBEsol barriers to a mean of 0.01 eV (under 1%). Faces of nearly the same energy can have very different barriers, and the search can miss a lower one. Between HfO₂, Hf₀.₅Zr₀.₅O₂ and ZrO₂ on one electrode, beyond the usual shift between those films, 30% of the barriers differed by over 0.25 eV (14% of their mean), and the worst by 2.5 eV, which can reverse the change on switching. So such a difference may come from the face that was found, and not from the film or electrode."], "members": [{"member": "(001), 8 cation planes thick", "note": "Its cell has 79 Å², with an electrode strained by up to 7%.", "r²SCAN+rVV10": 1.61, "PBEsol": 1.36, "LDA": 1.29, "RPBE": 1.48, "TASK": 2.06}, {"member": "(111), 6 cation planes thick", "note": "Its cell has 45 Å², with an electrode strained by up to 5%.", "r²SCAN+rVV10": 1.62, "PBEsol": 1.38, "LDA": 1.31, "RPBE": 1.52, "TASK": 2.09}], "agreement": {"margin": 0.05, "all methods": {"on_each_member's_sign": {"agree": 2, "disagree": 0}, "on_each_pair's_order": {"agree": 0, "disagree": 0, "too_close_to_tell": 1}}, "PBEsol against r²SCAN+rVV10": {"on_each_member's_sign": {"agree": 2, "disagree": 0}, "on_each_pair's_order": {"agree": 0, "disagree": 0, "too_close_to_tell": 1}, "mean_difference": -0.245, "mean_absolute_difference_as_percent_of_the_mean_size": 15.2, "mean_absolute_difference_in_changes_between_members_as_percent_of_their_mean_size": null}, "LDA against r²SCAN+rVV10": {"on_each_member's_sign": {"agree": 2, "disagree": 0}, "on_each_pair's_order": {"agree": 0, "disagree": 0, "too_close_to_tell": 1}, "mean_difference": -0.315, "mean_absolute_difference_as_percent_of_the_mean_size": 19.5, "mean_absolute_difference_in_changes_between_members_as_percent_of_their_mean_size": null}, "RPBE against r²SCAN+rVV10": {"on_each_member's_sign": {"agree": 2, "disagree": 0}, "on_each_pair's_order": {"agree": 0, "disagree": 0, "too_close_to_tell": 1}, "mean_difference": -0.115, "mean_absolute_difference_as_percent_of_the_mean_size": 7.1, "mean_absolute_difference_in_changes_between_members_as_percent_of_their_mean_size": null}, "TASK against r²SCAN+rVV10": {"on_each_member's_sign": {"agree": 2, "disagree": 0}, "on_each_pair's_order": {"agree": 0, "disagree": 0, "too_close_to_tell": 1}, "mean_difference": 0.46, "mean_absolute_difference_as_percent_of_the_mean_size": 28.5, "mean_absolute_difference_in_changes_between_members_as_percent_of_their_mean_size": null}}}, {"quantity": "the upward polarisation in the film's middle, as a share of the bulk's at the same strain, after relaxing from the upward state", "methods_and_checks": ["Each is a shorted, periodic stack at 0 K, relaxed in r²SCAN+rVV10 in VASP from one domain, with interfaces that the learned potential PET-MAD proposed. The other methods are single points on that structure. The electrodes are strained onto the film, by amounts and in cells that can differ between members. An alloy is one ordered arrangement. A stack with an electrode of pure Fe, Co or Ni has collinear spin, and any other has no spin, even if it's magnetic. The barriers' changes on switching also miss our mark. Eight are a mean of 0.7 eV (130%) from measured ones, which is worse than guessing no change. SrRuO₃'s screening length on BaTiO₃ is 2.1 and 3.4 times two measured ones. An electrode twice as thick moved two stacks' changes by 0.05 eV (14 and 10%). Faces of nearly the same energy can have very different barriers, and the search can miss a lower one. Between HfO₂, Hf₀.₅Zr₀.₅O₂ and ZrO₂ on one electrode, beyond the usual shift between those films, 30% of the barriers differed by over 0.25 eV (14% of their mean), and the worst by 2.5 eV, which can reverse the change on switching. So such a difference may come from the face that was found, and not from the film or electrode."], "members": [{"member": "(001), 8 cation planes thick", "note": "Its cell has 79 Å², with an electrode strained by up to 7%.", "r²SCAN+rVV10": 1.07}, {"member": "(111), 6 cation planes thick", "note": "Its cell has 45 Å², with an electrode strained by up to 5%.", "r²SCAN+rVV10": 1.22}]}, {"quantity": "the top electrode's electron barrier with the polarisation pointing away from it, less that with it pointing towards it, in eV", "methods_and_checks": ["Each is a shorted, periodic stack at 0 K, relaxed in r²SCAN+rVV10 in VASP from one domain, with interfaces that the learned potential PET-MAD proposed. The other methods are single points on that structure. The electrodes are strained onto the film, by amounts and in cells that can differ between members. An alloy is one ordered arrangement. A stack with an electrode of pure Fe, Co or Ni has collinear spin, and any other has no spin, even if it's magnetic. A barrier is the distance from the Fermi level to the film's band edge, extrapolated to its outermost cations along the straight line of the electrostatic potential at its middle's atoms, whose slope is the field. In a polar (001) fluorite that line is fitted with a tail from each face, which falls to 31% a plane, so its field is the one that the middle would have without the faces' distortions. A cubic electrode on a perovskite starts from one registry in both polarities, and otherwise each polarity has its own lowest interfaces. A change in their bonding can outweigh the imperfect screening, and reverse the sign. The barriers' changes on switching also miss our mark. Eight are a mean of 0.7 eV (130%) from measured ones, which is worse than guessing no change. SrRuO₃'s screening length on BaTiO₃ is 2.1 and 3.4 times two measured ones. An electrode twice as thick moved two stacks' changes by 0.05 eV (14 and 10%). Faces of nearly the same energy can have very different barriers, and the search can miss a lower one. Between HfO₂, Hf₀.₅Zr₀.₅O₂ and ZrO₂ on one electrode, beyond the usual shift between those films, 30% of the barriers differed by over 0.25 eV (14% of their mean), and the worst by 2.5 eV, which can reverse the change on switching. So such a difference may come from the face that was found, and not from the film or electrode."], "members": [{"member": "(001), 8 cation planes thick", "note": "Its cell has 79 Å², with an electrode strained by up to 7%.", "r²SCAN+rVV10": -0.51, "PBEsol": -0.48, "LDA": -0.48, "RPBE": -0.49, "TASK": -0.56}, {"member": "(111), 6 cation planes thick", "note": "Its cell has 45 Å², with an electrode strained by up to 5%.", "r²SCAN+rVV10": -0.72, "PBEsol": -0.66, "LDA": -0.65, "RPBE": -0.67, "TASK": -0.77}], "agreement": {"margin": 0.05, "all methods": {"on_each_member's_sign": {"agree": 2, "disagree": 0}, "on_each_pair's_order": {"agree": 1, "disagree": 0}}, "PBEsol against r²SCAN+rVV10": {"on_each_member's_sign": {"agree": 2, "disagree": 0}, "on_each_pair's_order": {"agree": 1, "disagree": 0}, "mean_difference": 0.045, "mean_absolute_difference_as_percent_of_the_mean_size": 7.3, "mean_absolute_difference_in_changes_between_members_as_percent_of_their_mean_size": 14.3}, "LDA against r²SCAN+rVV10": {"on_each_member's_sign": {"agree": 2, "disagree": 0}, "on_each_pair's_order": {"agree": 1, "disagree": 0}, "mean_difference": 0.05, "mean_absolute_difference_as_percent_of_the_mean_size": 8.1, "mean_absolute_difference_in_changes_between_members_as_percent_of_their_mean_size": 19.0}, "RPBE against r²SCAN+rVV10": {"on_each_member's_sign": {"agree": 2, "disagree": 0}, "on_each_pair's_order": {"agree": 1, "disagree": 0}, "mean_difference": 0.035, "mean_absolute_difference_as_percent_of_the_mean_size": 5.7, "mean_absolute_difference_in_changes_between_members_as_percent_of_their_mean_size": 14.3}, "TASK against r²SCAN+rVV10": {"on_each_member's_sign": {"agree": 2, "disagree": 0}, "on_each_pair's_order": {"agree": 1, "disagree": 0}, "mean_difference": -0.05, "mean_absolute_difference_as_percent_of_the_mean_size": 8.1, "mean_absolute_difference_in_changes_between_members_as_percent_of_their_mean_size": 0.0}}}, {"quantity": "the top electrode's effective screening length, in Å", "methods_and_checks": ["Each is a shorted, periodic stack at 0 K, relaxed in r²SCAN+rVV10 in VASP from one domain, with interfaces that the learned potential PET-MAD proposed. The other methods are single points on that structure. The electrodes are strained onto the film, by amounts and in cells that can differ between members. An alloy is one ordered arrangement. A stack with an electrode of pure Fe, Co or Ni has collinear spin, and any other has no spin, even if it's magnetic. A barrier is the distance from the Fermi level to the film's band edge, extrapolated to its outermost cations along the straight line of the electrostatic potential at its middle's atoms, whose slope is the field. In a polar (001) fluorite that line is fitted with a tail from each face, which falls to 31% a plane, so its field is the one that the middle would have without the faces' distortions. The effective screening length is ε₀ times the barrier's change on switching, over the displacement field's. A cubic electrode on a perovskite starts from one registry in both polarities, and otherwise each polarity has its own lowest interfaces. A change in their bonding can outweigh the imperfect screening, and reverse the sign. The barriers' changes on switching also miss our mark. Eight are a mean of 0.7 eV (130%) from measured ones, which is worse than guessing no change. SrRuO₃'s screening length on BaTiO₃ is 2.1 and 3.4 times two measured ones. An electrode twice as thick moved two stacks' changes by 0.05 eV (14 and 10%). Faces of nearly the same energy can have very different barriers, and the search can miss a lower one. Between HfO₂, Hf₀.₅Zr₀.₅O₂ and ZrO₂ on one electrode, beyond the usual shift between those films, 30% of the barriers differed by over 0.25 eV (14% of their mean), and the worst by 2.5 eV, which can reverse the change on switching. So such a difference may come from the face that was found, and not from the film or electrode."], "members": [{"member": "(001), 8 cation planes thick", "note": "Its cell has 79 Å², with an electrode strained by up to 7%.", "r²SCAN+rVV10": -0.037}, {"member": "(111), 6 cation planes thick", "note": "Its cell has 45 Å², with an electrode strained by up to 5%.", "r²SCAN+rVV10": -0.078}]}, {"quantity": "the field along the polarisation, in MV/cm", "methods_and_checks": ["Each is a shorted, periodic stack at 0 K, relaxed in r²SCAN+rVV10 in VASP from one domain, with interfaces that the learned potential PET-MAD proposed. The other methods are single points on that structure. The electrodes are strained onto the film, by amounts and in cells that can differ between members. An alloy is one ordered arrangement. A stack with an electrode of pure Fe, Co or Ni has collinear spin, and any other has no spin, even if it's magnetic. A barrier is the distance from the Fermi level to the film's band edge, extrapolated to its outermost cations along the straight line of the electrostatic potential at its middle's atoms, whose slope is the field. In a polar (001) fluorite that line is fitted with a tail from each face, which falls to 31% a plane, so its field is the one that the middle would have without the faces' distortions. A cubic electrode on a perovskite starts from one registry in both polarities, and otherwise each polarity has its own lowest interfaces. A change in their bonding can outweigh the imperfect screening, and reverse the sign. The barriers' changes on switching also miss our mark. Eight are a mean of 0.7 eV (130%) from measured ones, which is worse than guessing no change. SrRuO₃'s screening length on BaTiO₃ is 2.1 and 3.4 times two measured ones. An electrode twice as thick moved two stacks' changes by 0.05 eV (14 and 10%). Faces of nearly the same energy can have very different barriers, and the search can miss a lower one. Between HfO₂, Hf₀.₅Zr₀.₅O₂ and ZrO₂ on one electrode, beyond the usual shift between those films, 30% of the barriers differed by over 0.25 eV (14% of their mean), and the worst by 2.5 eV, which can reverse the change on switching. So such a difference may come from the face that was found, and not from the film or electrode."], "members": [{"member": "(001), 8 cation planes thick", "note": "Its cell has 79 Å², with an electrode strained by up to 7%.", "r²SCAN+rVV10": 2.88, "PBEsol": 2.72, "LDA": 2.74, "RPBE": 2.81, "TASK": 3.2}, {"member": "(111), 6 cation planes thick", "note": "Its cell has 45 Å², with an electrode strained by up to 5%.", "r²SCAN+rVV10": 4.91, "PBEsol": 4.49, "LDA": 4.43, "RPBE": 4.54, "TASK": 5.25}], "agreement": {"margin": 0.3, "all methods": {"on_each_member's_sign": {"agree": 2, "disagree": 0}, "on_each_pair's_order": {"agree": 1, "disagree": 0}}, "PBEsol against r²SCAN+rVV10": {"on_each_member's_sign": {"agree": 2, "disagree": 0}, "on_each_pair's_order": {"agree": 1, "disagree": 0}, "mean_difference": -0.29, "mean_absolute_difference_as_percent_of_the_mean_size": 7.4, "mean_absolute_difference_in_changes_between_members_as_percent_of_their_mean_size": 12.8}, "LDA against r²SCAN+rVV10": {"on_each_member's_sign": {"agree": 2, "disagree": 0}, "on_each_pair's_order": {"agree": 1, "disagree": 0}, "mean_difference": -0.31, "mean_absolute_difference_as_percent_of_the_mean_size": 8.0, "mean_absolute_difference_in_changes_between_members_as_percent_of_their_mean_size": 16.7}, "RPBE against r²SCAN+rVV10": {"on_each_member's_sign": {"agree": 2, "disagree": 0}, "on_each_pair's_order": {"agree": 1, "disagree": 0}, "mean_difference": -0.22, "mean_absolute_difference_as_percent_of_the_mean_size": 5.6, "mean_absolute_difference_in_changes_between_members_as_percent_of_their_mean_size": 14.8}, "TASK against r²SCAN+rVV10": {"on_each_member's_sign": {"agree": 2, "disagree": 0}, "on_each_pair's_order": {"agree": 1, "disagree": 0}, "mean_difference": 0.33, "mean_absolute_difference_as_percent_of_the_mean_size": 8.5, "mean_absolute_difference_in_changes_between_members_as_percent_of_their_mean_size": 1.0}}}]}